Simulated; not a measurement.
{"formula": "Ca3HfZr2N6", "space_group": "C2/m", "property": "point defect", "of": {"defect": "Nb on Hf's site"}, "method": {"name": "r²SCAN supercell at one k-point, searched from several starting structures in PBEsol, relaxed in VASP, given its energies by single points in our DFT code, corrected for its size, and set against HSE06's band edges", "program": "VASP 6.6.1 for the supercells' structures, with our DFT code for their energies, our DFT code for the band edges and the permittivity, and pydefect 0.10.1 for the correction", "known_error": "Twenty donors' levels were 0.15 eV from measured ones on average, but the seven deeper than 0.1 eV were 0.4 off and the worst 1.4; formation energies were 0.5 eV off for Schottky and Frenkel pairs, nearly all in halides, and a like calculation of neutral oxygen vacancies was 0.8 eV off. All those tests but the oxygen vacancies' had VASP's energies for the supercells, and not our DFT code's. The cells weren't relaxed again in our DFT code, which would usually change the energies only slightly."}, "notes": ["Charges from +1 to −1 were calculated, in a supercell of 72 atoms whose images lie 9.9 Å apart. There, at one mean-value k-point, away from Γ, VASP relaxed ten defect structures with PBEsol, and then, with r²SCAN, the best at each charge that the defect held. A relaxation stops, often at its first step in the second functional, once it is predicted to gain under 4 meV more in the first or 8 meV in the second, and that gain is counted. One that runs out of steps may have up to 50 meV left. The size correction (after Kumagai and Oba) uses a static permittivity of 29 to 93 by axis.", "Only the nearest neighbours are listed, so longer bonds may be left out."], "caution": "Some of these results are doubtful; see the notes after them.", "structure": {"cell": {"a": 14.691, "b": 3.3, "c": 6.767, "beta": 105.31}, "sites": [["Ca", "2a", 0, 0, 0], ["Ca", "4i", 0.3335, 0, 0.6664], ["Hf", "2c", 0, 0, 0.5], ["Zr", "4i", 0.3337, 0, 0.1672], ["N", "4i", 0.1578, 0, 0.6016], ["N", "4i", 0.1744, 0, 0.0638], ["N", "4i", 0.4927, 0, 0.2718]], "relaxed_in": "r²SCAN", "starting_structure": "a calculated one from the Alexandria database"}, "values": {"host_band_gap_eV": 1.41, "stable_charges": [1, 0], "further_charges_may_be_stable": true, "transition_levels": [{"charges": "+1/0", "above_valence_band_eV": 1.41, "below_conduction_band_eV": 0.0, "kind": "shallow donor"}], "formation_energy_with_fermi_level_at_valence_band_top_eV": {"+1": -1.44, "0": -0.03}, "formation_energy_with_fermi_level_in_mid_gap_eV": -0.73, "growth_for_these_energies": {"favours_the_defect": "most", "chemical_potentials_from_elements_at_0_K_eV": {"Nb": -1.68, "Hf": -3.36}, "in_equilibrium_with": ["solid CaHfN₂ from the Materials Project", "solid CaZrN₂ from the Materials Project", "solid Ca₂NbN₃ from our own calculations", "solid CaZrNb₂N₄ from our own calculations"]}}, "ground_state": {"method": "r²SCAN", "program": "our DFT code", "energy_above_hull_meV_per_atom": 1, "magnetic_order": "none"}, "notes_on_the_results": {"notes": ["Aligned by the mean electrostatic potential, HSE06's valence-band top lies 0.45 eV below r²SCAN's, and its conduction-band bottom 0.12 eV above r²SCAN's, whose gap is 0.85 eV with the supercell's settings. These values leave out spin–orbit coupling, which narrows the ground state's gap by 0.02 eV. Unless it is said below, a deep level stays put while those edges move, so its depth changes by that edge's shift.", "The formation energies and levels are from single points in our DFT code with r²SCAN, at the same k-point, on the structures that VASP relaxed: the perfect cell's and the defect's at a charge of +1. The elements' energies are our DFT code's too, as the chemical potentials are. The structures, the spins, the orbitals that decide which states count and the band masses are VASP's. So are r²SCAN's own gap and band edges above.", "The level (+1/0) is shallow: no deeper state of its electron was found by a search that began in PBEsol, and a hydrogen-like model with a calculated band mass of 0.31 free-electron masses binds it by under 0.01 eV.", "At a charge of +1, it has 6 N at 2.13 to 2.24 Å, where Hf had 6 N at 2.24 Å.", "Where Nb has a partly filled d or f shell, its levels are less sure, since r²SCAN misplaces such a shell. At a charge of −1 the extra electrons spread widely from each of the search's usual starting structures that settled in PBEsol, whose conduction band lies too low. So four distorted starting structures were relaxed again at a k-point where that band lies 0.48 eV higher. None gave a settled structure with those electrons localised in the gap. A DX centre isn't ruled out.", "N₂ is taken as no richer than at 1000 K and 1 bar, and all else is at 0 K. When neutral it costs about nothing, so it mixes freely with the host.", "The remaining notes are on the crystal's structure and ground state.", "At its size, the gap in r²SCAN is typically 20 to 40% too narrow, by our tests, and can be under half the real one."]}, "run_times": {"this_property": ["Our DFT code, r²SCAN single point (12 atoms, 64 k-points): 11 s on 4 vCPUs (AMD EPYC).", "Our DFT code, HSE06 single point with band energies (12 atoms, 96 k-points, bands at 2 k-points): 52 min on 16 vCPUs (AMD EPYC).", "Our DFT code, r²SCAN single point with band energies (12 atoms, 135 k-points, bands at 4 k-points): 20 s on 4 vCPUs (Intel Xeon).", "Our DFT code, r²SCAN DFPT Γ-point phonons, permittivity and Born charges with their ground state (12 atoms, 160 k-points, further k-points of its own for the field's response): 89 s on 16 vCPUs (AMD EPYC).", "pydefect, finite-size charge corrections, 9 runs: 2 to 3 s each on 4 vCPUs, summing to 20 s.", "Our DFT code, r²SCAN single point, 2 runs (72 atoms, 1 k-point): 69 s (charged cell) and 78 s on 4 vCPUs (Intel Xeon).", "Its runs, timed or not, include those on the perfect crystal, and any on an element, but not those behind its hull of competing phases."]}}